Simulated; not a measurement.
{"material": "amorphous SiO₂/largely crystalline HfO₂ with an oxide layer of 75% Nb and 25% Ba", "family": "dipole layers between amorphous silica and largely crystalline hafnia", "design": {"dopant": "Nb", "codopant": "Ba", "share": 25}, "added_cations_1e14_per_cm2": {"Ba": 1.81, "Nb": 5.44}, "method": "Learned potentials made this structure. NEP89 quenched the two films, and PET-MAD relaxed them, and then, with every mass set to 25 u, melted the middle of the stack at 5000 K, held it at 3200 K for 4.5 ps, cooled it to 1400 K in 9 ps and then to 100 K, and relaxed it. r²SCAN at 500 eV (PAW, Γ point, dipole correction) then relaxed it for up to 12 steps, towards 0.12 eV/Å. Atoms tagged 0 stayed where the potentials put them, and those tagged 2 moved as one body. The undoped stacks' and crystalline oxides' values were calculated beforehand in the DFT code, with the same PAW files. A threshold shift is the vacuum step of a blank, which is the same stack with a layer of HfO₂, less this stack's.", "check_against_measurements": "This method missed its check: for six elements, differences between mean shifts were 0.32 V off, where 0.25 was allowed and predicting no change gives 0.44. That supports a large change's direction, and not its size. The other quantities are unchecked. No measured shift was compared for Ba. No measured shift was compared for Nb.", "limits": "There is no silicon channel, gate metal or fixed charge, and the layer was put at the interface by hand. The potentials have no explicit long-range electrostatics. PET-MAD's energies favour large dipoles more than r²SCAN's do, so it probably exaggerates differences between layers. The slab's free faces can set its gap. The melt's height is fixed by an assumed volume for each oxide, which the added thickness mostly repeats.", "note": "This is one small glass. Its step scatters from glass to glass by 0.6 to 1.2 V, depending on the layer, so only the mean of many is a prediction. A state's shares are as the DFT code divides it among the atoms, and another division would give other shares.", "zero_of_the_shifts": "The blank only adds HfO₂ to HfO₂, which should shift nothing, yet its vacuum step lies 0.26 ± 0.05 V from that of the stack with no layer, for an unknown cause. So the zero of these shifts is unsure by about that much, and those from the blank were mostly more negative than the measured ones.", "threshold_shift_of_all_cells_V": {"mean": -0.672, "standard_error": 0.066, "cells": 127, "mean_from_the_stack_with_no_layer": -0.406}, "r2SCAN": {"vacuum_step_hafnia_less_silica_eV": -1.05, "slab_gap_eV": 3.302, "highest_filled_state_shares": {"O": 0.93, "Si": 0.04, "Hf": 0.0, "Nb": 0.0, "Ba": 0.03}, "lowest_empty_state_shares": {"O": 0.33, "Si": 0.0, "Hf": 0.07, "Nb": 0.6, "Ba": 0.0}, "threshold_shift_V": -0.543, "largest_force_left_eV_per_angstrom": 0.087, "dopants": {"Ba": {"effective_coordination_number": 4.67, "oxygen_bond_angstrom": 2.622, "share_of_its_oxygens_on_Si": 0.36, "share_of_its_oxygens_on_Hf": 0.36}, "Nb": {"effective_coordination_number": 4.68, "oxygen_bond_angstrom": 1.914, "share_of_its_oxygens_on_Si": 0.15, "share_of_its_oxygens_on_Hf": 0.63}}, "Si_O_Si_bridges": 45, "oxygens_on_one_Si": 6, "O_O_bonds": 0}, "structure_from_the_learned_potentials": {"cell_angstrom": [10.5, 10.5, 30.0], "elements": "O O O Si O O Si O O Si Si Si O O Si Si O Si O Si O Si Si Si O O Si O Si O O O Si Si O O Si O O Si O O Si O O O O O O O O O O Si O Si Si O O Si O O O O O O O O Si O O O O O O O Hf Hf Hf Hf Hf Hf O Hf O Hf O O O O Hf O Hf O O O Hf O O Hf O O O O O O Hf Hf O O O O Hf Hf O O O O O O O O O O Hf O O O O O Hf Hf Hf Hf O Hf O Hf O O O O O Hf O O O O O Nb O Ba O O O O Nb O O O Nb Nb Nb O O Ba Nb O O", "tags": "1001000010000011101111011111001000101000010000101111001100011000011101012112222121111112122211222211221111112121212121112122212122112222121212211111111111111111111111111", "positions_angstrom": [[1.946, 8.032, 11.167], [1.394, 6.51, 7.607], [8.62, 4.161, 5.35], [1.897, 6.898, 12.323], [8.257, 10.079, 8.889], [5.277, 7.773, 5.821], [3.845, 8.242, 6.389], [9.301, 0.424, 6.788], [4.516, 8.41, 10.328], [4.896, 7.31, 9.1], [1.675, 0.043, 8.975], [8.517, 4.153, 8.478], [9.757, 8.275, 7.521], [2.667, 0.768, 7.938], [7.795, 9.638, 10.39], [6.55, 1.612, 11.374], [0.757, 3.57, 14.249], [6.628, 7.547, 6.675], [4.556, 5.904, 9.789], [3.198, 9.088, 11.109], [3.701, 2.353, 9.785], [7.394, 8.644, 14.056], [4.367, 3.67, 6.392], [6.82, 7.4, 12.095], [10.285, 0.839, 13.304], [0.691, 5.816, 11.884], [0.237, 5.343, 10.298], [1.549, 4.331, 9.974], [2.022, 5.938, 6.224], [6.277, 7.185, 8.242], [7.312, 8.081, 10.698], [3.202, 4.806, 6.258], [3.911, 0.792, 6.928], [8.727, 9.536, 7.439], [6.378, 2.496, 9.949], [3.847, 7.892, 7.993], [8.881, 0.444, 12.657], [3.892, 2.138, 5.97], [4.679, 3.568, 7.982], [0.535, 7.675, 8.327], [0.061, 2.708, 6.518], [5.454, 1.9, 12.443], [7.195, 4.681, 6.02], [7.486, 8.92, 6.607], [1.434, 8.998, 8.571], [0.747, 5.16, 5.508], [6.015, 8.419, 13.147], [3.81, 9.864, 6.147], [9.048, 9.918, 11.395], [6.544, 0.065, 10.799], [4.762, 9.652, 15.556], [1.895, 2.468, 11.73], [7.202, 4.192, 7.558], [10.064, 4.243, 6.169], [8.122, 7.393, 13.163], [4.511, 5.611, 11.394], [5.148, 2.332, 8.91], [7.341, 6.294, 5.959], [0.371, 0.977, 8.774], [2.754, 3.33, 10.666], [2.506, 10.386, 10.384], [2.702, 7.331, 5.635], [9.688, 4.899, 7.62], [8.979, 2.593, 8.594], [5.714, 4.137, 5.542], [0.09, 6.828, 9.632], [3.897, 4.145, 11.512], [9.19, 4.71, 10.0], [9.943, 1.676, 7.642], [6.033, 6.001, 11.903], [5.21, 1.019, 7.923], [3.55, 9.366, 12.693], [9.935, 0.908, 24.65], [6.46, 7.297, 20.377], [3.074, 7.242, 20.734], [1.186, 3.301, 22.634], [2.938, 4.718, 23.116], [1.186, 2.056, 24.222], [8.191, 7.3, 24.225], [8.173, 3.361, 20.513], [6.438, 4.719, 23.115], [6.258, 0.538, 18.882], [6.577, 2.084, 20.237], [8.099, 8.82, 20.47], [6.955, 9.188, 18.007], [4.738, 8.362, 20.42], [6.274, 9.818, 20.898], [8.197, 8.55, 22.643], [9.122, 3.423, 18.606], [1.187, 5.829, 22.835], [9.938, 9.964, 23.128], [1.189, 8.55, 22.642], [1.296, 8.446, 20.588], [8.983, 7.582, 19.211], [9.941, 8.596, 24.605], [2.937, 8.598, 24.598], [8.187, 2.053, 24.22], [2.935, 3.351, 24.591], [2.855, 4.489, 20.982], [9.902, 5.5, 19.015], [9.936, 3.349, 24.596], [4.686, 0.58, 22.832], [10.025, 4.433, 21.009], [4.532, 7.098, 18.63], [6.232, 4.453, 20.991], [8.029, 5.314, 19.756], [2.968, 0.514, 19.357], [8.557, 7.894, 17.253], [4.689, 5.833, 22.827], [8.055, 1.73, 12.083], [6.434, 3.35, 24.586], [1.242, 1.435, 18.827], [2.935, 9.966, 23.125], [5.388, 8.237, 17.043], [2.942, 6.156, 24.644], [4.589, 9.674, 18.731], [8.189, 0.576, 22.836], [10.025, 9.434, 20.993], [1.856, 9.268, 18.777], [2.878, 1.961, 20.783], [2.936, 0.91, 24.647], [7.246, 8.272, 15.598], [1.185, 0.578, 22.837], [4.684, 3.306, 22.632], [6.436, 9.967, 23.124], [4.476, 4.659, 19.101], [6.438, 6.156, 24.643], [1.252, 4.37, 18.92], [8.193, 3.301, 22.634], [8.189, 5.829, 22.832], [2.724, 5.818, 19.308], [4.646, 3.133, 20.471], [4.685, 2.056, 24.216], [4.69, 7.302, 24.222], [9.938, 6.154, 24.648], [9.938, 4.716, 23.12], [4.342, 7.204, 15.443], [1.189, 7.301, 24.227], [4.501, 1.722, 18.879], [6.44, 8.598, 24.596], [6.749, 6.708, 17.527], [4.688, 8.555, 22.64], [6.434, 0.91, 24.645], [1.114, 3.053, 20.487], [10.068, 9.585, 17.847], [1.888, 6.834, 17.516], [8.01, 10.118, 13.806], [1.79, 7.441, 13.834], [8.001, 3.678, 15.432], [9.874, 0.86, 18.614], [9.324, 5.969, 17.192], [5.144, 1.7, 14.789], [9.863, 1.921, 20.469], [2.64, 1.444, 14.469], [6.664, 4.129, 17.983], [9.364, 1.534, 17.013], [3.56, 8.566, 14.496], [6.694, 1.52, 17.157], [8.268, 0.175, 19.454], [10.174, 8.004, 15.97], [7.912, 3.002, 17.063], [1.164, 8.45, 17.044], [1.287, 2.056, 13.484], [2.998, 9.782, 20.991], [2.247, 9.236, 15.782], [9.875, 5.637, 14.574], [6.216, 5.67, 19.069], [0.811, 6.689, 19.911], [3.485, 6.44, 12.314]]}, "structure_after_r2SCAN": {"cell_angstrom": [10.5, 10.5, 30.0], "elements": "O O O Si O O Si O O Si Si Si O O Si Si O Si O Si O Si Si Si O O Si O Si O O O Si Si O O Si O O Si O O Si O O O O O O O O O O Si O Si Si O O Si O O O O O O O O Si O O O O O O O Hf Hf Hf Hf Hf Hf O Hf O Hf O O O O Hf O Hf O O O Hf O O Hf O O O O O O Hf Hf O O O O Hf Hf O O O O O O O O O O Hf O O O O O Hf Hf Hf Hf O Hf O Hf O O O O O Hf O O O O O Nb O Ba O O O O Nb O O O Nb Nb Nb O O Ba Nb O O", "tags": "1001000010000011101111011111001000101000010000101111001100011000011101012112222121111112122211222211221111112121212121112122212122112222121212211111111111111111111111111", "positions_angstrom": [[1.909, 7.998, 11.05], [1.394, 6.51, 7.607], [8.62, 4.161, 5.35], [1.761, 6.908, 12.242], [8.257, 10.079, 8.889], [5.277, 7.773, 5.821], [3.845, 8.242, 6.389], [9.301, 0.424, 6.788], [4.495, 8.408, 10.331], [4.896, 7.31, 9.1], [1.675, 0.043, 8.975], [8.517, 4.153, 8.478], [9.757, 8.275, 7.521], [2.667, 0.768, 7.938], [7.754, 9.616, 10.366], [6.533, 1.607, 11.321], [0.545, 3.612, 14.094], [6.628, 7.547, 6.675], [4.498, 5.918, 9.787], [3.143, 9.071, 11.058], [3.695, 2.35, 9.772], [7.146, 8.774, 13.979], [4.367, 3.67, 6.392], [6.68, 7.472, 12.054], [10.202, 0.791, 13.283], [0.582, 5.807, 11.83], [0.188, 5.328, 10.256], [1.515, 4.337, 9.929], [2.022, 5.938, 6.224], [6.277, 7.185, 8.242], [7.259, 8.056, 10.643], [3.202, 4.806, 6.258], [3.911, 0.792, 6.928], [8.727, 9.536, 7.439], [6.392, 2.515, 9.915], [3.847, 7.892, 7.993], [8.792, 0.436, 12.633], [3.892, 2.138, 5.97], [4.679, 3.568, 7.982], [0.535, 7.675, 8.327], [0.061, 2.708, 6.518], [5.401, 1.881, 12.349], [7.195, 4.681, 6.02], [7.486, 8.92, 6.607], [1.434, 8.998, 8.571], [0.747, 5.16, 5.508], [5.874, 8.605, 12.942], [3.81, 9.864, 6.147], [8.973, 9.868, 11.412], [6.512, 0.066, 10.738], [4.277, 9.84, 15.513], [1.824, 2.448, 11.655], [7.202, 4.192, 7.558], [10.064, 4.243, 6.169], [7.903, 7.458, 13.21], [4.4, 5.626, 11.394], [5.148, 2.332, 8.91], [7.341, 6.294, 5.959], [0.371, 0.977, 8.774], [2.713, 3.319, 10.628], [2.49, 10.397, 10.372], [2.702, 7.331, 5.635], [9.688, 4.899, 7.62], [8.979, 2.593, 8.594], [5.714, 4.137, 5.542], [0.038, 6.813, 9.595], [3.834, 4.14, 11.497], [9.137, 4.707, 9.986], [9.943, 1.676, 7.642], [5.898, 6.061, 11.928], [5.21, 1.019, 7.923], [3.38, 9.412, 12.638], [9.297, 1.024, 24.358], [5.844, 7.375, 20.144], [2.455, 7.352, 20.451], [0.548, 3.417, 22.342], [2.3, 4.834, 22.824], [0.548, 2.171, 23.93], [7.554, 7.416, 23.933], [7.572, 3.425, 20.249], [5.8, 4.835, 22.823], [5.662, 0.646, 18.682], [5.944, 2.196, 20.018], [7.445, 8.905, 20.14], [6.452, 9.196, 18.023], [4.135, 8.442, 20.178], [5.641, 9.929, 20.637], [7.559, 8.665, 22.351], [8.545, 3.57, 18.346], [0.55, 5.944, 22.543], [9.301, 10.08, 22.836], [0.551, 8.666, 22.35], [0.678, 8.566, 20.297], [8.387, 7.578, 19.027], [9.304, 8.712, 24.313], [2.299, 8.714, 24.306], [7.549, 2.169, 23.928], [2.297, 3.467, 24.298], [2.239, 4.598, 20.69], [9.295, 5.596, 18.805], [9.298, 3.465, 24.304], [4.048, 0.696, 22.539], [9.411, 4.546, 20.726], [3.971, 7.165, 18.395], [5.571, 4.573, 20.695], [7.388, 5.358, 19.496], [2.376, 0.618, 19.073], [8.028, 7.934, 17.054], [4.051, 5.948, 22.535], [8.033, 1.738, 12.013], [5.797, 3.466, 24.294], [0.656, 1.554, 18.597], [2.297, 10.082, 22.832], [4.882, 8.361, 16.904], [2.304, 6.272, 24.352], [4.013, 9.755, 18.478], [7.551, 0.692, 22.544], [9.4, 9.56, 20.665], [1.256, 9.393, 18.49], [2.279, 2.059, 20.514], [2.299, 1.026, 24.354], [6.738, 8.518, 15.498], [0.547, 0.694, 22.545], [4.046, 3.422, 22.34], [5.799, 10.083, 22.832], [3.854, 4.724, 18.788], [5.801, 6.272, 24.351], [0.654, 4.481, 18.644], [7.555, 3.417, 22.342], [7.552, 5.945, 22.54], [2.13, 5.932, 19.016], [4.014, 3.237, 20.194], [4.048, 2.172, 23.924], [4.052, 7.418, 23.93], [9.3, 6.27, 24.356], [9.301, 4.832, 22.828], [3.853, 7.382, 15.344], [0.551, 7.417, 23.934], [3.91, 1.82, 18.607], [5.802, 8.714, 24.304], [6.201, 6.784, 17.282], [4.05, 8.67, 22.348], [5.797, 1.025, 24.352], [0.526, 3.159, 20.2], [9.443, 9.545, 17.657], [1.357, 6.952, 17.191], [7.866, 10.203, 13.784], [1.519, 7.537, 13.696], [7.578, 3.694, 15.201], [9.32, 0.843, 18.442], [8.8, 6.05, 16.948], [4.875, 1.875, 14.652], [9.27, 2.037, 20.211], [2.419, 1.491, 14.436], [6.062, 4.2, 17.656], [8.845, 1.563, 16.869], [3.09, 8.785, 14.443], [6.211, 1.562, 16.968], [7.659, 0.365, 19.248], [9.613, 8.095, 15.689], [7.398, 3.08, 16.852], [0.589, 8.556, 16.765], [1.117, 2.09, 13.389], [2.362, 9.891, 20.705], [1.658, 9.464, 15.566], [9.609, 5.636, 14.462], [5.604, 5.721, 18.793], [0.242, 6.816, 19.582], [3.326, 6.404, 12.306]]}, "run_times": ["melt and quench of 2 cells with the learned potential PET-MAD, 64 runs (169 atoms): 2,236 to 5,344 s each on 4 vCPUs (AMD EPYC, Intel Xeon).", "r²SCAN relaxation, 127 runs (169 atoms): 127 to 1,087 s each on 16 vCPUs (AMD EPYC, Intel Xeon).", "HSE06 single point, 4 runs (169 atoms): 777 to 958 s each on 16 vCPUs (Intel Xeon)."]}